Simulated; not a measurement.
{"formula": "La3PdGa5O14", "space_group": "P321", "property": "electric field gradients and quadrupole couplings", "method": {"name": "r²SCAN", "program": "dft", "known_error": "In our tests on 74 crystals, 83 quadrupole couplings of various elements lay typically 10% from the measured ones, and within 25% four times in five, though small ones can be far off."}, "notes": ["The gradients are for atoms at rest. Vzz is the tensor's principal value of largest size. A coupling is the size of eQVzz/h, for the isotope's tabulated quadrupole moment Q (Stone, IAEA, INDC(NDS)-0833, 2021). A site's number counts its element's sites in the structure's order.", "The remaining notes are on the crystal's structure and ground state.", "In our tests on compounds of Rh, Ir, Pd, Pt or Au with oxygen or a halogen, the gap in r²SCAN was typically 30 to 50% narrower than HSE06's, which may itself be too wide."], "caution": "Some of these results are doubtful; see the notes after them.", "structure": {"cell": {"a": 8.23, "c": 5.162}, "sites": [["La", "3e", 0.4221, 0, 0], ["Pd", "1a", 0, 0, 0], ["Ga", "2d", "1/3", "2/3", 0.4696], ["Ga", "3f", 0.7586, 0, 0.5], ["O", "2d", "1/3", "2/3", 0.8193], ["O", "6g", 0.0814, 0.2206, 0.7615], ["O", "6g", 0.1475, 0.6905, 0.305]], "relaxed_in": "r²SCAN", "starting_structure": "a guess, made by putting other elements into another crystal's structure, and relaxing or resizing it with learned potentials"}, "values": {"sites": {"La": {"Vzz_1e21_V_per_m2": -10.8, "asymmetry": 0.87, "isotope": "139La", "quadrupole_coupling_size_MHz": 53.9, "highest_NQR_line_MHz": 10.6}, "Pd": {"Vzz_1e21_V_per_m2": null}, "Ga1": {"Vzz_1e21_V_per_m2": -5.37, "asymmetry": 0.0, "Vzz_axis": "along c (towards a neighbouring O)", "isotope": "69Ga", "quadrupole_coupling_size_MHz": 22.2, "highest_NQR_line_MHz": 11.1}, "Ga2": {"Vzz_1e21_V_per_m2": -6.64, "asymmetry": 0.14, "Vzz_axis": "at 27° to its shortest bond (to O)", "isotope": "69Ga", "quadrupole_coupling_size_MHz": 27.5, "highest_NQR_line_MHz": 13.8}, "O1": {"Vzz_1e21_V_per_m2": 6.05, "asymmetry": 0.0, "isotope": "17O", "quadrupole_coupling_size_MHz": 3.75, "highest_NQR_line_MHz": 1.12}, "O2": {"Vzz_1e21_V_per_m2": 10.6, "asymmetry": 0.83, "isotope": "17O", "quadrupole_coupling_size_MHz": 6.55, "highest_NQR_line_MHz": 1.78}, "O3": {"Vzz_1e21_V_per_m2": -4.34, "asymmetry": 0.94, "isotope": "17O", "quadrupole_coupling_size_MHz": 2.69, "highest_NQR_line_MHz": 0.718}}}, "ground_state": {"method": "r²SCAN", "program": "dft", "energy_above_hull_meV_per_atom": 0, "magnetic_order": "none"}, "notes_on_the_results": {"notes": ["In 10²¹ V/m², Vzz comes out as +3.23 (asymmetry 0.00) at Pd. That isn't given as a value, since it's what is left of large parts that cancel, on which our codes have disagreed.", "By Löwdin's projections, Ga1's p orbital along the axis of Vzz holds 0.47 electrons, and the two across it 0.44 each on average; Ga2's p orbital along the axis of Vzz holds 0.45 electrons, and the two across it 0.43 each on average. These counts move charge from anions to cations, so they compare only between sites with like neighbours, and to about 0.03 electron. In our tests an imbalance of under 0.2 electron followed the gradient poorly.", "Where the asymmetry is near 1, Vzz's sign and axis say little."]}, "run_times": {"this_property": ["r²SCAN single point with electric field gradients (23 atoms, 175 k-points): 38 s on 4 vCPUs (AMD EPYC).", "r²SCAN single point (23 atoms, 175 k-points): 56 s on 4 vCPUs (AMD EPYC).", "Together these used 6.3 vCPU-minutes."]}}